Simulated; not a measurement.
{"formula": "Na2TlInO4", "space_group": "P2/m", "property": "effective masses", "method": {"name": "r²SCAN without spin–orbit coupling or phonons, as the bare bands' conductivity masses, averaged over each edge's carriers at 300 K", "program": "The DFT code and BoltzTraP2 26.3.1", "known_error": "We have no test on bands as narrow as its holes', whose masses depend strongly on the functional, and whose real carriers often hop as small polarons, while in our tests the electrons' masses of 12 semiconductors were 8% off HSE06's."}, "notes": ["A carrier's mass is the harmonic mean over directions.", "The distance to the next band is the least at one k-point, among the states within 0.1 eV of the edge.", "Spin–orbit coupling on its heavy atoms can change the masses markedly.", "Coordinates of k are in the reciprocal axes of the conventional cell.", "The remaining notes are on the crystal's structure and ground state.", "The gap of an oxide of Zn, Cd, In or tetravalent Sn in r²SCAN is often half the real one."], "structure": {"cell": {"a": 5.732, "b": 3.299, "c": 5.782, "beta": 109.29}, "sites": [["Na", "1a", 0, 0, 0], ["Na", "1e", 0.5, 0.5, 0], ["Tl", "1f", 0, 0.5, 0.5], ["In", "1g", 0.5, 0, 0.5], ["O", "2m", 0.252, 0, 0.722], ["O", "2n", 0.2709, 0.5, 0.2824]], "relaxed_in": "r²SCAN", "starting_structure": "a calculated one from the Alexandria database"}, "values": {"electron_mass_mₑ": 0.29, "electron_masses_by_direction_mₑ": {"at 3° from a": 0.27, "along b": 0.28, "at 3° from the normal to the ab plane": 0.34}, "electron_density_of_states_mass_mₑ": 0.29, "effective_density_of_conduction_states_at_300_K_per_cm3": 3.9e+18, "conduction_bottom_at": "Γ", "distance_to_the_next_conduction_band_eV": 3.68, "hole_mass_mₑ": 3.7, "hole_masses_by_direction_mₑ": {"along a": 2.4, "along b": 2.7, "normal to the ab plane": 28}, "hole_density_of_states_mass_mₑ": 8.4, "effective_density_of_valence_states_at_300_K_per_cm3": 6.1e+20, "valence_top_at": "zone-boundary point k = (0, 0, 0.5)", "distance_to_the_next_valence_band_eV": 0.0}, "ground_state": {"method": "r²SCAN", "program": "dft", "energy_above_hull_meV_per_atom": 6, "magnetic_order": "none"}, "run_times": {"this_property": ["r²SCAN single point with band energies (8 atoms, 96 k-points, bands at 144 k-points): 15 s on 4 vCPUs (Intel Xeon).", "r²SCAN single point with band energies, 4 runs (8 atoms, 96 k-points): from 5 s (bands at 267 k-points) to 12 s (bands at 320 k-points) on 16 vCPUs (Intel Xeon), summing to 31 s.", "BoltzTraP2, band interpolation and Boltzmann transport (8 atoms, 5 bands, 670 irreducible k-points): 14 s on 4 vCPUs (AMD EPYC).", "Together these used 10 vCPU-minutes."]}}